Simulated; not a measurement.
{"material": "amorphous Nb₀.₅Sc₀.₅O₁.₂₂N₀.₅₂ on GaN", "family": "amorphous insulators on GaN and silicon carbide", "design": {"channel": "GaN", "host": "Sc", "guest": "Nb", "share": 0.5, "nitrogen": 0.3}, "what": "band alignment of amorphous Nb₀.₅Sc₀.₅O₁.₂₂N₀.₅₂ on GaN(0001)", "method": "The line-up is the mean of 10 stacks in r²SCAN, and the insulator's edges are the median of 6 vibrating cells in dielectric-dependent PBE0. All were quenched with the learned potential PET-MAD. The channel's edges are HSE06's, with spin–orbit coupling. The code is our DFT code, but for the channel's lattice and spin–orbit shift and the permittivity, which are VASP's. The interfaces are abrupt, with no interlayer. A stack has a gap if r²SCAN gives it over 0.3 eV at its one k-point. The others are averaged in, and the barriers are unsound if they are the majority. The optical permittivity is from r²SCAN in VASP.", "check_against_measurements": {"summary": "Barriers for holes were compared with 18 photoemission values from three groups, mostly of simple oxides on GaN. A change of insulator within one group's values was 0.63 eV off, against 1.03 eV for predicting no change, but among the metal oxides alone it was hardly better than predicting no change. Barriers for electrons failed the same check (1.6 eV off, no better than no change), and oxynitrides, the interface's own dipole and the other properties are unchecked.", "properties": {"barrier for holes": {"bar": "missed, with an error in a change of 0.63 eV, where 0.5 was allowed and predicting no change gives 1.03", "least_change_taken_as_resolved": "0.65 eV"}}, "failed": {"barrier for electrons": "an error in a change of 1.63 eV, against a bar of 0.50 and 1.60 for predicting no change"}}, "caveats": ["The hybrid's gaps of these glasses can miss those of real films by about 2 eV either way. Silica's is 9.9 eV against a measured 8.9 (Afanas'ev and Stesmans, 2000), and MgO's barriers on GaN are 2.3 eV for holes and 0.1 for electrons, against a measured 1.2 and 2.8 (Supardan and colleagues, 2019)."], "caution": "Some of these results are doubtful; see the notes after them.", "percent_of_stacks_with_a_gap": 100.0, "channel_gap_ev": 3.154, "values": {"electron_barrier_ev": 0.593, "hole_barrier_ev": -0.086, "insulator_gap_ev": 3.661}, "standard_errors_of_sampling": {"electron_barrier_ev": 0.132, "hole_barrier_ev": 0.11, "insulator_gap_ev": 0.087}, "definitions": "The barrier for holes is the channel's valence edge less the insulator's, and that for electrons is the insulator's conduction edge less the channel's. By our own rule, the glass's valence edge passes over one filled level for every 20 anions, which in oxides usually puts it 0.2 to 0.7 eV under the highest, and with nitrogen can put it further. Its conduction edge passes over up to as many empty levels that are spread over fewer than ten atoms.", "notes_on_the_results": {"known_limit": "Against 12 measured cases on GaN and SiC, ten of this method's conduction edges were within about 0.8 eV, as often high as low. MgO's was about 3 eV too low, and that of an oxide of Al and Ti 1.5 eV too high. So a change in the barrier for electrons between insulators was no better than predicting none. "}, "run_times": ["r²SCAN and HSE06 on the channel's crystal in our DFT code (4 atoms): 11 s on 16 vCPUs (Intel Xeon).", "melt, quench and vibrations of the glass with PET-MAD, 6 runs (104 atoms): 2,026 to 2,110 s each on 4 vCPUs (AMD EPYC).", "r²SCAN relaxation of the glass in our DFT code, 6 runs (104 atoms): 178 to 397 s each on 16 vCPUs (AMD EPYC, Intel Xeon).", "levels of the glass in our DFT code, once with HSE06 and twice with dielectric-dependent PBE0, 6 runs (104 atoms): 234 to 403 s each on 16 vCPUs (AMD EPYC, Intel Xeon).", "melt and quench of the insulator on the channel with PET-MAD, 10 runs (291 atoms): 826 to 1,740 s each on 16 vCPUs (AMD EPYC, Intel Xeon).", "r²SCAN relaxation of the stack in our DFT code, 10 runs (381 atoms): 379 to 736 s each on 16 vCPUs (AMD EPYC, Intel Xeon)."]}